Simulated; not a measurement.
{"formula": "SrZnO2", "space_group": "Pnma", "property": "refractive index and optical absorption", "method": {"name": "r²SCAN by independent particles, moved to HSE06's gap, without excitons, local fields, phonons or spin–orbit coupling", "program": "dft", "known_error": "In our tests on 54 crystals with direct gaps over 1.2 eV, it missed the refractive index measured below the gap by 3% on average, while Abbe numbers were about a quarter too high, and absorption near the edge was often only half the measured."}, "notes": ["The onsets share the error of HSE06's gap. In our tests on 31 oxides and halides of Zn, Cd, Ga, In, Ge, Sn or Sb, HSE06's gap was nearly always narrower than the measured one, by 0.55 eV on average.", "The remaining notes are on the crystal's structure and ground state.", "The gap in r²SCAN is typically 20 to 30% too narrow, by our tests."], "caution": "The crystal's structure or ground state is in some doubt; see the notes after the results.", "structure": {"cell": {"a": 5.818, "b": 3.337, "c": 11.331}, "sites": [["Sr", "4c", 0.1924, 0.25, 0.1311], ["Zn", "4c", 0.2935, 0.25, 0.8689], ["O", "4c", 0.049, 0.25, 0.7418], ["O", "4c", 0.2619, 0.25, 0.4585]], "relaxed_in": "r²SCAN", "starting_structure": "a measured one from the Crystallography Open Database"}, "values": {"refractive_index_at_long_wavelengths": 1.9, "electronic_permittivity": 3.6, "refractive_index_at_589_nm": 1.94, "refractive_index_at_589_nm_by_polarisation": {"along a": 1.91, "along b": 1.95, "along c": 1.95}, "birefringence_at_long_wavelengths": 0.04, "birefringence_at_589_nm": 0.043, "abbe_number": 31, "onset_of_direct_absorption_at_1_per_μm_eV": 3.9, "onset_above_band_gap_eV": 0.05, "onset_of_direct_absorption_at_10_per_μm_eV": 4.74, "direct_absorption_at_589_nm_per_μm": 0, "efficiency_of_an_ideal_solar_cell_0.5_μm_thick_by_direct_absorption_percent": 0.1}, "ground_state": {"method": "r²SCAN", "program": "dft", "energy_above_hull_meV_per_atom": 0, "magnetic_order": "none"}, "notes_on_the_results": {"notes": ["Every transition is moved up by 1.07 eV, which makes the least direct gap 3.85 eV, as in HSE06. That is also its band gap.", "The transition across r²SCAN's least direct gap, at Γ, is allowed: its Kane energy 2|p|²/m is 1.7 eV, as a mean over polarisations (5.1 along a, 0.00 along b and 0.00 along c). That is summed over the 2 transitions within about 0.03 eV of the lowest. Another strong transition lies only 0.07 eV higher, and isn't counted.", "Some polarisation reaches 1 per μm at 3.85 eV, and at 4.13 eV all of them do, a spread of 0.27 eV. By axis, it is first reached at 3.85 eV along a, 3.92 eV along b and 4.13 eV along c.", "Up to 11 eV, the mean ε₂, smoothed, has peaks of 3.7 at 8.0 eV and 4.0 at 9.7 eV.", "The remaining notes are on the crystal's structure and ground state.", "Learned potentials relaxed some other structures of this formula and put them higher, and DFT didn't calculate them, so one may still be lower."]}, "run_times": {"this_property": ["HSE06 single point (16 atoms, 40 k-points): 36 s on 16 vCPUs (AMD EPYC).", "r²SCAN single point with independent-particle optics, 2 runs (16 atoms, 80 k-points): 21 s (1 k-point for the optics, 46 empty bands) and 8.6 min (68 empty bands) on 4 vCPUs (AMD EPYC).", "Together these used 46 vCPU-minutes."]}}